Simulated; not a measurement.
{"formula": "RaSn2Cl6", "space_group": "C2/m", "property": "refractive index and optical absorption", "method": {"name": "r²SCAN+rVV10 by independent particles, moved to HSE06's gap, without excitons, local fields, phonons or spin–orbit coupling", "program": "dft", "known_error": "In our tests on 54 crystals with direct gaps over 1.2 eV, it missed the refractive index measured below the gap by 3% on average, while Abbe numbers were about a quarter too high, and absorption near the edge was often only half the measured."}, "notes": ["Local fields would lower the index and the absorption most for light polarised perpendicular to its layers. In our tests on four layered semiconductors, that index less the one within the layers was 0.2 to 0.6 too high, so a large birefringence may be half the real one, and a small one many times too small or of the wrong sign.", "The onsets share the error of HSE06's gap. In our tests on 31 oxides and halides of Zn, Cd, Ga, In, Ge, Sn or Sb, HSE06's gap was nearly always narrower than the measured one, by 0.55 eV on average.", "If this is a halide perovskite, its gap with the coupling is far too narrow: in our tests by 0.5 eV with germanium, and in static cubic cells by 1.1 to 2.1 with tin and 1.5 with lead.", "Coordinates of k are in the reciprocal axes of the conventional cell.", "The remaining notes are on the crystal's structure and ground state.", "Nearly all the compounds of Ra from which the hull is built are copies of like elements' compounds, so a missing competing phase is likelier than usual.", "The gap of a halide in r²SCAN+rVV10 is typically 25 to 35% too narrow, by our tests."], "structure": {"cell": {"a": 10.871, "b": 5.471, "c": 9.932, "beta": 113.02}, "sites": [["Ra", "2a", 0, 0, 0], ["Sn", "4i", 0.2185, 0, 0.6513], ["Cl", "4i", -0.0058, 0, 0.6717], ["Cl", "4i", 0.298, 0, 0.2981], ["Cl", "4i", 0.3237, 0, 0.939]], "relaxed_in": "r²SCAN+rVV10", "starting_structure": "a guess, made by putting other elements into another crystal's structure, with its cell estimated from like compounds, by learned potentials and a fit to DFT's volumes"}, "values": {"refractive_index_at_long_wavelengths": 1.99, "electronic_permittivity": 3.98, "refractive_index_at_589_nm": 2.07, "refractive_index_at_589_nm_by_polarisation": {"at 14° from a": 1.99, "at 37° from c": 2.04, "along b": 2.18}, "birefringence_at_long_wavelengths": 0.15, "birefringence_at_589_nm": 0.194, "abbe_number": 18, "onset_of_direct_absorption_at_1_per_μm_eV": 4.02, "onset_above_band_gap_eV": 0.06, "onset_of_direct_absorption_at_10_per_μm_eV": 4.12, "direct_absorption_at_589_nm_per_μm": 0, "efficiency_of_an_ideal_solar_cell_0.5_μm_thick_by_direct_absorption_percent": 0.0}, "ground_state": {"method": "r²SCAN+rVV10", "program": "dft", "energy_above_hull_meV_per_atom": 40, "magnetic_order": "none"}, "notes_on_the_results": {"notes": ["Every transition is moved up by 0.52 eV, which makes the least direct gap 3.98 eV, as in HSE06. That is also its band gap, to within 0.02 eV.", "The transition across r²SCAN+rVV10's least direct gap, at a point near k = (0.01, 0.41, 0.49), is weak: its Kane energy 2|p|²/m is 0.60 eV, as a mean over polarisations. The first transition at that point whose mean Kane energy is 1 eV or more lies 0.11 eV higher.", "Some polarisation reaches 1 per μm at 3.99 eV, and at 4.46 eV all of them do, a spread of 0.47 eV. The first polarisation lies at 19° from c and the last at 35° from a, 83° apart.", "Up to 11 eV, the mean ε₂, smoothed by 0.1 eV, has peaks of 3.9 at 4.6 eV, 4.2 at 5.1 eV, 4.9 at 6.5 eV and 3.2 at 9.0 eV.", "Spin–orbit coupling, which is left out, narrows the band gap by 0.06 eV, but hardly changes the least direct one."]}, "run_times": {"this_property": ["HSE06 single point with band energies (9 atoms, 24 k-points, bands at 6 k-points): 17 s on 16 vCPUs (Intel Xeon).", "r²SCAN+rVV10 single point with independent-particle optics, 2 runs (9 atoms, 64 k-points): 72 s (1 k-point for the optics, 26 empty bands) and 10 min (53 empty bands, k·p interpolation between the k-points) on 4 vCPUs (Intel Xeon).", "Together these used 49 vCPU-minutes."]}}